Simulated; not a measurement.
{"series": "Loss of iPr-amd from Zn(iPr-amd)Z as a radical, in the gas", "what_changes": "the ligand Z, which stays", "about": "These values are gathered from the members' own records, and the series may have further members that aren't given here. A pair of members is compared in the methods that have both. The methods disagree on it if two put it in opposite orders, each by more than any stated margin, and it's otherwise too close to tell if one is within that margin. Signs are counted likewise. A percentage is null where the mean size is within the margin. Agreement between methods doesn't show that they're right.", "quantities": [{"quantity": "the reaction's enthalpy at 298 K, in kJ/mol", "methods_and_checks": ["Single points, in Gaussian bases, on PBE0-D3(BJ) structures, with shared vibrational and spin–orbit terms. CCSD(T) is in a triple-zeta basis, with MP2's correction to quadruple zeta. A member may never have been made. The check that follows covers only the members that are marked as within it. On 36 measured main-group bond enthalpies (nearly all to H, halogens or alkyls, and none of them to Ga or In), ωB97M-V is off by a mean of 10 kJ/mol (3.1%), and passes the marks that were set beforehand."], "members": [{"member": "ZnCl(iPr-amd) (Z = Cl)", "note": "ωB97M-V's reaction energy is 30 kJ/mol below CCSD(T)'s 407 (both electronic), so the main value is unsure.", "ωB97M-V": 367.7, "PBE0-D3(BJ)": 354.5, "r²SCAN-D4": 348.9, "ωB97M(2)": 379.7, "CCSD(T)": 397.8}, {"member": "Zn(iPr-amd)2 (Z = iPr-amd, N,N'-diisopropylacetamidinato)", "ωB97M-V": 377.7, "PBE0-D3(BJ)": 364.0, "r²SCAN-D4": 355.1, "ωB97M(2)": 384.4}], "agreement": {"margin": 4.0, "all methods": {"on_each_member's_sign": {"agree": 2, "disagree": 0}, "on_each_pair's_order": {"agree": 1, "disagree": 0}}, "PBE0-D3(BJ) against ωB97M-V": {"on_each_member's_sign": {"agree": 2, "disagree": 0}, "on_each_pair's_order": {"agree": 1, "disagree": 0}, "mean_difference": -13.4, "mean_absolute_difference_as_percent_of_the_mean_size": 3.6, "mean_absolute_difference_in_changes_between_members_as_percent_of_their_mean_size": 5.0}, "r²SCAN-D4 against ωB97M-V": {"on_each_member's_sign": {"agree": 2, "disagree": 0}, "on_each_pair's_order": {"agree": 1, "disagree": 0}, "mean_difference": -20.7, "mean_absolute_difference_as_percent_of_the_mean_size": 5.6, "mean_absolute_difference_in_changes_between_members_as_percent_of_their_mean_size": 38.0}, "ωB97M(2) against ωB97M-V": {"on_each_member's_sign": {"agree": 2, "disagree": 0}, "on_each_pair's_order": {"agree": 1, "disagree": 0}, "mean_difference": 9.35, "mean_absolute_difference_as_percent_of_the_mean_size": 2.5, "mean_absolute_difference_in_changes_between_members_as_percent_of_their_mean_size": 53.0}}}]}